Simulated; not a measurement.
{"material": "amorphous Zr₀.₉Si₀.₁O₁.₂₂N₀.₅₂ on monolayer MoS₂", "family": "amorphous insulators on monolayer channels", "design": {"channel": "MoS2", "host": "Zr", "guest": "Si", "share": 0.1, "nitrogen": 0.3}, "what": "one cell of amorphous Zr₀.₉Si₀.₁O₁.₂₂N₀.₅₂", "formula": "Zr34N20O46Si4", "method": "Quenched from the melt with the learned potential PET-MAD, which also gave the vibrations, and relaxed with its cell in r²SCAN (our DFT code). The gap with vibrations is from one snapshot, so its difference from the gap at rest is noisy. A gap is at Γ. It passes over one filled level for every 20 anions, and up to as many empty ones that are spread over fewer than ten atoms. The optical permittivity is from r²SCAN in VASP.", "check_against_measurements": {"summary": "This method failed its check, against 20 barriers for holes by photoemission on MoS₂ and WS₂ of one or more layers. A change of insulator was 1.31 eV off (root mean square), where 0.5 was allowed and predicting no change gives 1.28. The values were 1.0 eV off, and the worst, one each of TiO₂ and ZnO, 2.5 eV. Three changes of channel on silica were 0.95 eV off, against 0.57. Six conduction edges by internal photoemission were from 0.4 eV too low to 1.4 eV too high. These figures are from before hydrogen was tethered to the anions in the melt. The channel's gap, which the barrier for electrons subtracts, is unchecked, as are the density, the permittivity and the bonds.", "properties": {}}, "caveats": ["By our own rule, a cell is partly crystallised if its cations' strongest Bragg peak is over half a perfect crystal's. Glassy ones have 0.15 to 0.4 of it, and some lie between.", "The hybrid's gaps of these glasses can miss those of real films by about 2 eV either way. Silica's is 9.9 eV against a measured 8.9 (Afanas'ev and Stesmans, 2000)."], "quench_ps": 14.1, "partly_crystallised": false, "density_g_cm3": 5.133, "optical_permittivity_zz": 5.177, "gap_ev": {"r2scan": 3.186, "hse06": 3.983, "dielectric_dependent_pbe0": 4.28, "dielectric_dependent_pbe0_with_vibrations": 4.026}, "cations": {"Si": {"anions_around": 4.0, "median_bond_angstrom": 1.65}, "Zr": {"anions_around": 6.206, "median_bond_angstrom": 2.153}}, "largest_force_left_ev_angstrom": 0.043, "structure_from_learned_potential": {"lattice_angstrom": [[11.125, 0.0, 0.0], [0.0, 11.125, 0.0], [0.0, 0.0, 11.125]], "sites_fractional": [["N", 0.0913, 0.8896, 0.3971], ["O", 0.0354, 0.1523, 0.4764], ["Zr", 0.9519, 0.8123, 0.5013], ["O", 0.0087, 0.1003, 0.2558], ["Si", 0.6386, 0.7253, 0.026], ["Zr", 0.4876, 0.4609, 0.9958], ["O", 0.7972, 0.6735, 0.4777], ["N", 0.9255, 0.6365, 0.2398], ["Zr", 0.4782, 0.6504, 0.2643], ["O", 0.9014, 0.2757, 0.6583], ["O", 0.1266, 0.468, 0.6311], ["O", 0.9235, 0.8122, 0.0518], ["Zr", 0.0871, 0.3516, 0.0888], ["O", 0.1866, 0.2618, 0.9321], ["O", 0.6058, 0.4413, 0.8543], ["Zr", 0.4061, 0.2494, 0.5272], ["Zr", 0.325, 0.4005, 0.2944], ["N", 0.5569, 0.2782, 0.6574], ["Zr", 0.0263, 0.5763, 0.7428], ["O", 0.6862, 0.1341, 0.0112], ["Zr", 0.0652, 0.6693, 0.0882], ["O", 0.9709, 0.3491, 0.2245], ["Si", 0.8041, 0.1478, 0.0998], ["Zr", 0.2157, 0.9488, 0.5516], ["O", 0.6353, 0.786, 0.6829], ["Zr", 0.9726, 0.9207, 0.2288], ["O", 0.9627, 0.3925, 0.9362], ["O", 0.8416, 0.5195, 0.7648], ["Zr", 0.4842, 0.7981, 0.5634], ["O", 0.2167, 0.6982, 0.9871], ["N", 0.4746, 0.3035, 0.3622], ["Zr", 0.0203, 0.51, 0.3227], ["O", 0.8079, 0.922, 0.5877], ["Zr", 0.1856, 0.1397, 0.3171], ["O", 0.6448, 0.5522, 0.2842], ["N", 0.1377, 0.5107, 0.1703], ["Zr", 0.0945, 0.2975, 0.5794], ["Zr", 0.4939, 0.4773, 0.6992], ["O", 0.9879, 0.6428, 0.9182], ["N", 0.2963, 0.037, 0.208], ["O", 0.9261, 0.1841, 0.0305], ["Zr", 0.8964, 0.2366, 0.3615], ["Zr", 0.7049, 0.9874, 0.4317], ["N", 0.3232, 0.828, 0.464], ["Zr", 0.7166, 0.9209, 0.783], ["O", 0.6548, 0.7824, 0.1652], ["N", 0.1282, 0.8193, 0.171], ["Zr", 0.9223, 0.074, 0.6175], ["N", 0.9517, 0.684, 0.6355], ["O", 0.5199, 0.6419, 0.0476], ["N", 0.7855, 0.1419, 0.4885], ["N", 0.64, 0.8572, 0.945], ["Zr", 0.3206, 0.672, 0.8298], ["Zr", 0.2122, 0.7543, 0.332], ["O", 0.8458, 0.0633, 0.7877], ["O", 0.5786, 0.0507, 0.7915], ["N", 0.837, 0.8731, 0.3485], ["O", 0.0409, 0.9338, 0.6217], ["O", 0.1114, 0.6318, 0.4366], ["Zr", 0.7643, 0.6968, 0.3039], ["N", 0.7564, 0.6393, 0.9827], ["O", 0.2175, 0.3126, 0.426], ["N", 0.3354, 0.5822, 0.3644], ["Zr", 0.6268, 0.3735, 0.261], ["Zr", 0.7697, 0.6518, 0.6563], ["N", 0.3795, 0.8035, 0.2226], ["O", 0.7401, 0.3595, 0.4071], ["O", 0.8425, 0.7929, 0.8135], ["O", 0.6712, 0.4052, 0.0757], ["O", 0.2476, 0.004, 0.9626], ["Zr", 0.2831, 0.8607, 0.0734], ["N", 0.2321, 0.2688, 0.1772], ["Zr", 0.9359, 0.2215, 0.849], ["Si", 0.8707, 0.7328, 0.9421], ["O", 0.2644, 0.2707, 0.6687], ["Zr", 0.3217, 0.1521, 0.05], ["N", 0.378, 0.5026, 0.8552], ["Zr", 0.7814, 0.4568, 0.9343], ["O", 0.4678, 0.0298, 0.0296], ["O", 0.8109, 0.0084, 0.1439], ["O", 0.5604, 0.7467, 0.4035], ["Zr", 0.6268, 0.9706, 0.0956], ["O", 0.352, 0.9123, 0.6855], ["O", 0.395, 0.8144, 0.9187], ["Zr", 0.4143, 0.9607, 0.3362], ["O", 0.6621, 0.5015, 0.6129], ["O", 0.7634, 0.2258, 0.2182], ["O", 0.7592, 0.2844, 0.8413], ["N", 0.3062, 0.0841, 0.4612], ["Zr", 0.267, 0.5784, 0.5519], ["O", 0.454, 0.4631, 0.1796], ["N", 0.0818, 0.1659, 0.7385], ["Si", 0.2197, 0.2076, 0.7956], ["O", 0.3774, 0.4313, 0.5644], ["O", 0.3516, 0.1469, 0.8275], ["Zr", 0.5877, 0.2249, 0.8518], ["O", 0.1857, 0.6732, 0.7122], ["O", 0.9719, 0.3803, 0.4536], ["N", 0.4169, 0.6462, 0.6531], ["Zr", 0.7279, 0.3257, 0.586], ["O", 0.5863, 0.0024, 0.2769], ["O", 0.5422, 0.9709, 0.5082], ["Zr", 0.4144, 0.9742, 0.8439], ["O", 0.4659, 0.2744, 0.9884]]}, "structure_after_r2scan": {"lattice_angstrom": [[10.946, 0.157, 0.023], [0.157, 11.456, -0.123], [0.023, -0.123, 10.916]], "sites_fractional": [["N", 0.0882, 0.896, 0.4025], ["O", 0.0447, 0.1592, 0.477], ["Zr", 0.9565, 0.8055, 0.5055], ["O", 0.0102, 0.1011, 0.2578], ["Si", 0.6154, 0.7311, 0.0099], ["Zr", 0.4878, 0.4596, 0.992], ["O", 0.8274, 0.6513, 0.4546], ["N", 0.9123, 0.5908, 0.2172], ["Zr", 0.477, 0.6491, 0.2628], ["O", 0.9056, 0.2724, 0.6555], ["O", 0.1159, 0.4773, 0.6276], ["O", 0.8972, 0.7855, 0.1022], ["Zr", 0.0925, 0.352, 0.0893], ["O", 0.1952, 0.258, 0.9346], ["O", 0.6075, 0.4708, 0.848], ["Zr", 0.4042, 0.2526, 0.5214], ["Zr", 0.3202, 0.4062, 0.2927], ["N", 0.5532, 0.276, 0.6585], ["Zr", 0.0172, 0.5919, 0.7464], ["O", 0.6978, 0.1266, 0.001], ["Zr", 0.0617, 0.6552, 0.0977], ["O", 0.981, 0.3443, 0.2297], ["Si", 0.8119, 0.1453, 0.0956], ["Zr", 0.2243, 0.9572, 0.5647], ["O", 0.6535, 0.776, 0.6749], ["Zr", 0.9762, 0.9249, 0.2399], ["O", 0.9616, 0.3924, 0.9376], ["O", 0.8458, 0.5116, 0.7456], ["Zr", 0.486, 0.7947, 0.5684], ["O", 0.2083, 0.689, 0.99], ["N", 0.4763, 0.3073, 0.3564], ["Zr", 0.0135, 0.5047, 0.3326], ["O", 0.8131, 0.9287, 0.5874], ["Zr", 0.1877, 0.1449, 0.3195], ["O", 0.6485, 0.5563, 0.2775], ["N", 0.1466, 0.5047, 0.182], ["Zr", 0.0924, 0.3038, 0.5863], ["Zr", 0.4891, 0.4742, 0.6973], ["O", 0.9738, 0.6485, 0.9276], ["N", 0.2936, 0.0329, 0.2077], ["O", 0.9361, 0.1804, 0.0277], ["Zr", 0.897, 0.2374, 0.3599], ["Zr", 0.7085, 0.9857, 0.4294], ["N", 0.325, 0.8357, 0.468], ["Zr", 0.7345, 0.9191, 0.7717], ["O", 0.6422, 0.7822, 0.1536], ["N", 0.1186, 0.8082, 0.1773], ["Zr", 0.9329, 0.0757, 0.6133], ["N", 0.924, 0.7108, 0.6652], ["O", 0.5052, 0.6419, 0.0395], ["N", 0.7883, 0.1393, 0.4838], ["N", 0.61, 0.8619, 0.9326], ["Zr", 0.3184, 0.6676, 0.8365], ["Zr", 0.2108, 0.7581, 0.3401], ["O", 0.8443, 0.0746, 0.7779], ["O", 0.5901, 0.0415, 0.7833], ["N", 0.8394, 0.8609, 0.3513], ["O", 0.049, 0.9341, 0.6302], ["O", 0.0942, 0.6497, 0.4434], ["Zr", 0.773, 0.6938, 0.2776], ["N", 0.7406, 0.6536, 0.9595], ["O", 0.2213, 0.3119, 0.4277], ["N", 0.3276, 0.5891, 0.3672], ["Zr", 0.6305, 0.3788, 0.2584], ["Zr", 0.7614, 0.6318, 0.6252], ["N", 0.3735, 0.8021, 0.2244], ["O", 0.7413, 0.3556, 0.4049], ["O", 0.8627, 0.8555, 0.8787], ["O", 0.6743, 0.4133, 0.0688], ["O", 0.2553, 0.0021, 0.9654], ["Zr", 0.27, 0.8597, 0.0779], ["N", 0.2382, 0.2674, 0.1791], ["Zr", 0.9325, 0.2254, 0.8472], ["Si", 0.8604, 0.7436, 0.9632], ["O", 0.2675, 0.2781, 0.6749], ["Zr", 0.3248, 0.1508, 0.0479], ["N", 0.369, 0.4978, 0.8528], ["Zr", 0.7796, 0.4694, 0.9257], ["O", 0.4814, 0.0467, 0.0293], ["O", 0.8171, 0.0115, 0.1467], ["O", 0.5611, 0.7359, 0.4067], ["Zr", 0.6353, 0.9702, 0.0909], ["O", 0.3637, 0.9087, 0.6913], ["O", 0.3811, 0.8113, 0.9263], ["Zr", 0.4146, 0.9574, 0.3369], ["O", 0.6551, 0.4865, 0.5981], ["O", 0.7663, 0.2296, 0.2102], ["O", 0.7515, 0.2936, 0.8343], ["N", 0.3118, 0.0862, 0.4641], ["Zr", 0.2633, 0.5802, 0.5558], ["O", 0.4524, 0.468, 0.1803], ["N", 0.0871, 0.1666, 0.738], ["Si", 0.2277, 0.2039, 0.795], ["O", 0.3707, 0.434, 0.5583], ["O", 0.3592, 0.1353, 0.8239], ["Zr", 0.5879, 0.2092, 0.8465], ["O", 0.1812, 0.676, 0.715], ["O", 0.9674, 0.3788, 0.4584], ["N", 0.4187, 0.6443, 0.6558], ["Zr", 0.7269, 0.3169, 0.5882], ["O", 0.5872, 0.9973, 0.2731], ["O", 0.5487, 0.9589, 0.5073], ["Zr", 0.4303, 0.9621, 0.8568], ["O", 0.4712, 0.2779, 0.9795]]}, "run_times": ["r²SCAN and HSE06 on the channel in our DFT code, 2 runs (3 to 12 atoms): 8 to 30 s each on 16 vCPUs (AMD EPYC, Intel Xeon).", "melt, quench and vibrations of the glass with PET-MAD, 6 runs (104 atoms): 946 to 2,155 s each on 4 vCPUs (AMD EPYC, Intel Xeon).", "r²SCAN relaxation of the glass in our DFT code, 6 runs (104 atoms): 159 to 1,494 s each on 16 vCPUs (AMD EPYC, Intel Xeon).", "levels of the glass in our DFT code, once with HSE06 and twice with dielectric-dependent PBE0, 6 runs (104 atoms): 212 to 431 s each on 16 vCPUs (AMD EPYC).", "melt and quench of the film with PET-MAD, 16 runs (121 atoms): 1,319 to 2,194 s each on 4 vCPUs (AMD EPYC, Intel Xeon).", "relaxation of the sheet on the film with PET-MAD and D3, 16 runs (157 atoms): 412 to 979 s each on 4 vCPUs (AMD EPYC).", "r²SCAN+rVV10 relaxation of the stack in our DFT code, 16 runs (157 atoms): 68 to 267 s each on 16 vCPUs (AMD EPYC, Intel Xeon)."]}